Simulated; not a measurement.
{"formula": "Sc3NiCu2Al3", "space_group": "P-62m", "property": "orbital make-up of the electronic states", "method": {"name": "r²SCAN, with Löwdin's projections of the states", "program": "our DFT code", "known_error": "In our tests on 61 crystals, our DFT code and VASP agreed within 0.05 eV on a centre and 1 point on a share nine times in ten, but another choice of orbitals often changes a share by 10 to 60% of itself, and typically moves a centre by 0.1 eV, or by 0.3 for an early metal's d and 0.7 for a metal's p."}, "notes": ["Our DFT code projects the states on free atoms' orbitals, made orthogonal by Löwdin's method, and our own script averages over energy, so counts and shares are approximate.", "A shell's centre is the mean energy of the middle 80% of its filled states, over all its element's atoms, and its marks are the means around their 10% and 90% points. Its count includes its share of the bonds, so a formally empty shell has one too.", "Energies are from the Fermi level, and states are counted down to −12 eV, or −17 for Sc 3d and Al 3p. A shell may have gaps between its marks, so its centre is a mean and needn't be a level. Weight in a distant band can pull a mark far out, and the centre too.", "Densities of states are of both spins, and are converged to about 5%, except beside narrow peaks and in dips. Those at the Fermi level are averaged over about 0.1 eV, so beside a steep edge they take in its tail.", "The rest of the states lies in shells that aren't named, such as most elements' outer s, or in no orbital, as between the atoms. Most metals' empty p shells aren't projected on, so their neighbours' counts and shares take in part of that weight.", "The d shell of Sc is wide enough to take in part of the neighbours' states, so its weight in the filled states and at the Fermi level can be too high."], "structure": {"cell": {"a": 6.943, "c": 3.498}, "sites": [["Sc", "3f", 0.4089, 0, 0], ["Ni", "1a", 0, 0, 0], ["Cu", "2d", "1/3", "2/3", 0.5], ["Al", "3g", 0.7531, 0, 0.5]], "relaxed_in": "r²SCAN", "starting_structure": "a calculated one from the Open Quantum Materials Database"}, "values": {"filled_shells": {"Sc 3d": {"electrons_per_atom": 1.9, "centre_eV": -1.84, "lower_mark_eV": -4.6, "upper_mark_eV": -0.2}, "Ni 3d": {"electrons_per_atom": 8.9, "centre_eV": -2.1, "lower_mark_eV": -3.2, "upper_mark_eV": -1.0}, "Cu 3d": {"electrons_per_atom": 9.6, "centre_eV": -3.53, "lower_mark_eV": -4.0, "upper_mark_eV": -2.9}, "Al 3p": {"electrons_per_atom": 2.6, "centre_eV": -2.7, "lower_mark_eV": -6.0, "upper_mark_eV": -0.4}}, "states_at_the_fermi_level_per_eV_per_atom": 0.52, "mean_states_per_eV_per_atom_in_ranges_from_the_fermi_level": {"−1.5 to 0 eV": 0.65, "−0.3 to 0 eV": 0.73, "0 to 0.3 eV": 0.42, "0 to 1.5 eV": 0.56}, "shares_at_the_fermi_level_percent": {"Sc 3d": 48, "Al 3p": 26, "Ni 3d": 7, "Cu 3d": 4, "the rest": 16}, "states_at_the_fermi_level_per_eV_per_atom_of_its_element": {"Sc 3d": 0.75, "Ni 3d": 0.34, "Cu 3d": 0.085, "Al 3p": 0.4}}, "ground_state": {"method": "r²SCAN", "program": "our DFT code", "energy_above_hull_meV_per_atom": 0, "magnetic_order": "none"}, "notes_on_the_results": {"notes": ["Within 1.5 eV of the Fermi level the density of states, per eV and atom and averaged over about 0.1 eV, is highest (1.10) at +1.40 eV. Within 1.5 eV of the Fermi level it is lowest (0.36) at +0.30 eV."]}, "run_times": {"this_property": ["Our DFT code, r²SCAN single point with density of states (9 atoms, 360 k-points, 2,299-point k-mesh for the density of states): 82 s on 4 vCPUs (AMD EPYC)."]}}